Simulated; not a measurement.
{"formula": "Rh4Pt3Cu", "space_group": "C2/m", "property": "relaxed structure and formation energy", "method": {"name": "r²SCAN", "program": "dft", "known_error": "On alloys and other crystals with few anions or none in our tests, it missed measured formation enthalpies by 0.05 eV per atom and volumes by 1.5% on average. Its competing phases and elements may have used any of our builds. Put on one zero, their energies agreed within 0.13 meV per atom in nine of ten, but about one magnetic run in fifty ended in another state."}, "notes": ["A learned potential took the relaxation's first steps, and DFT finished it. No distortion of lower symmetry was looked for, except any that an order of spins or orbitals brings, so the crystal may be unstable against one.", "The values with spin–orbit coupling rest on a further run, with no atom moved. All the others leave it out.", "The hull is built from a list of measured and predicted phases of these elements, in the same method. Most of those were relaxed by a learned potential and then loosely by DFT, which in a few left the potential's cell as it was.", "In our tests the cohesive energies of 22 transition metals missed by 0.4 eV per atom on average, and a compound carries its elements' errors in proportion.", "The states at the Fermi level are averaged over about 0.1 eV.", "A label such as Rh1 counts that element's sites, in the structure's order.", "The formation energy is relative to fcc Rh, fcc Pt and fcc Cu.", "Our list of phases has no other structure of this formula, so none was compared."], "structure": {"cell": {"a": 8.531, "b": 3.851, "c": 7.67, "beta": 116.61}, "sites": [["Rh", "4i", 0.248, 0, 0.8702], ["Rh", "4i", 0.2487, 0, 0.3785], ["Pt", "2a", 0, 0, 0], ["Pt", "4i", 0.4988, 0, 0.2568], ["Cu", "2c", 0, 0, 0.5]], "relaxed_in": "r²SCAN", "before_relaxation": {"source": "a calculated one from the Alexandria database", "space_group": "C2/m", "cell": {"a": 8.629, "b": 3.891, "c": 7.763, "beta": 116.66}, "sites": [["Rh", "4i", 0.2483, 0, 0.8706], ["Rh", "4i", 0.2486, 0, 0.378], ["Pt", "2a", 0, 0, 0], ["Pt", "4i", 0.499, 0, 0.2561], ["Cu", "2c", 0, 0, 0.5]]}}, "values": {"formation_energy_eV_per_atom": -0.016, "energy_above_hull_meV_per_atom": 56, "cohesive_energy_eV_per_atom": 5.35, "band_gap_eV": 0.0, "states_at_fermi_level_per_eV_per_atom": 1.22, "unenhanced_sommerfeld_coefficient_mJ_per_K2_per_mol_of_atoms": 2.88, "density_g_per_cm3": 15.63, "volume_Å3_per_atom": 14.08, "magnetic_order": "none", "formation_energy_with_spin_orbit_eV_per_atom": -0.023, "band_gap_with_spin_orbit_eV": 0.0, "states_at_fermi_level_with_spin_orbit_per_eV_per_atom": 1.2, "dimensions_of_bonding": 3, "is_polar": false, "nearest_neighbours_Å": {"Rh–Pt": 2.66, "Rh–Cu": 2.67}, "neighbours": {"Rh1": "1 Cu at 2.68 Å, 7 Pt at 2.69 to 2.77 Å and 4 Rh (2 at 2.72 and 2 at 2.76 Å) [cuboctahedron]", "Rh2": "5 Pt at 2.66 to 2.72 Å, 3 Cu (1 at 2.67 and 2 at 2.72 Å) and 4 Rh (2 at 2.67 and 2 at 2.72 Å) [cuboctahedron]", "Pt1": "8 Rh (2 at 2.71 and 6 at 2.72 Å) and 4 Pt at 2.76 Å [cuboctahedron]", "Pt2": "8 Rh at 2.66 to 2.77 Å, 2 Cu at 2.68 Å and 2 Pt at 2.76 Å [cuboctahedron]", "Cu": "8 Rh (2 at 2.67, 2 at 2.68 and 4 at 2.72 Å) and 4 Pt at 2.68 Å [cuboctahedron]"}, "shortest_distances_of_other_pairs_Å": {"Cu–Cu": 3.85}, "lowest_mixture_of_other_formulas": [{"formula": "Rh5Pt", "space_group": "Cmmm", "share_of_atoms": 0.5, "formation_energy_eV_per_atom": -0.017, "structure_is_from": "Alexandria"}, {"formula": "RhPt2Cu", "space_group": "Cmmm", "share_of_atoms": 0.333, "formation_energy_eV_per_atom": -0.12, "structure_is_from": "Alexandria"}, {"formula": "Pt3Cu", "space_group": "Cmmm", "share_of_atoms": 0.167, "formation_energy_eV_per_atom": -0.141, "structure_is_from": "Alexandria"}], "energy_above_that_mixture_meV_per_atom": 56}, "notes_on_the_results": {"notes": ["No lower state came from starting with parallel or opposed spins."]}, "run_times": {"relaxation_and_ground_state": ["The learned potential PET-MAD, first guess at the structure, which DFT may not use (8 atoms): 12 s on 4 vCPUs (AMD EPYC).", "r²SCAN single point, 17 runs (8 atoms): from 10 s (288 k-points, light settings) to 29 s (288 k-points, spin-polarised, light settings) on 4 vCPUs (AMD EPYC), summing to 5.6 min.", "r²SCAN single point, 3 runs: from 12 s (8 atoms, 810 k-points) to 15 s (16 atoms, 144 k-points, spin-polarised, light settings) on 16 vCPUs (AMD EPYC), summing to 40 s.", "r²SCAN relaxation (8 atoms, 400 k-points, 5 steps): 11 s on 16 vCPUs (AMD EPYC).", "r²SCAN single point with band energies (8 atoms, 400 k-points, bands at 546 k-points): 9 s on 16 vCPUs (AMD EPYC).", "r²SCAN single point with density of states (8 atoms, 192 k-points, 1,536-point k-mesh for the density of states): 14 s on 16 vCPUs (AMD EPYC).", "r²SCAN+SOC single point with density of states (8 atoms, 192 k-points, 1,536-point k-mesh for the density of states): 35 s on 16 vCPUs (AMD EPYC).", "Together these used 52 vCPU-minutes."]}}